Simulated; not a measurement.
{"formula": "C5H14N2O7Se2V", "space_group": "P2_1", "property": "band gap and magnetic moments under pressure", "method": {"name": "r²SCAN+rVV10, from cells of slightly less and more volume with the shape and atoms relaxed, at 0 K", "program": "dft", "known_error": "In our tests of r²SCAN on nine mostly stiff crystals without moments, the gap's dE/d ln V was on average 1.0 eV from the measured one and its dE/dP 7 meV per GPa, though a soft crystal's error per GPa can be many times that, and those tests say nothing of a magnet's slopes."}, "notes": ["Its molecules, chains or layers are only weakly bound to one another, so the modulus, and any slope per GPa, is rough.", "The remaining notes are on the crystal's structure and ground state.", "Without a U, the gap in r²SCAN+rVV10 of a compound with moments on an open d shell can be several times too narrow.", "r²SCAN+rVV10 can choose the wrong magnetic order, or give one to a crystal that really has none."], "caution": "Some of these results are doubtful; see the notes after them.", "values": {"gap_slope_with_pressure_meV_per_GPa": 20.4, "gap_slope_with_log_volume_eV": -0.46, "least_direct_gap_slope_with_log_volume_eV": -0.58, "log_moment_slope_with_log_volume": null, "hydrostatic_bulk_modulus_GPa": 22.5}, "structure": {"cell": {"a": 7.861, "b": 8.545, "c": 8.705, "beta": 90.24}, "sites": [["N", "2a", 0.0933, 0, 0.1793], ["N", "2a", 0.1093, 0.7464, 0.6985], ["H", "2a", 0.0572, 0.4986, 0.3809], ["H", "2a", 0.1018, 0.4732, 0.1863], ["H", "2a", 0.1156, 0.2081, 0.4244], ["H", "2a", 0.123, 0.5596, 0.9505], ["H", "2a", 0.1295, 0.9416, 0.2814], ["H", "2a", 0.1372, 0.3791, 0.8457], ["H", "2a", 0.1403, 0.2143, 0.0726], ["H", "2a", 0.1537, 0.5244, 0.602], ["H", "2a", 0.1548, 0.8057, 0.7962], ["H", "2a", 0.1543, 0.9365, 0.0899], ["H", "2a", 0.16, 0.8011, 0.5997], ["H", "2a", 0.2658, 0.4412, 0.3232], ["H", "2a", 0.2988, 0.1541, 0.205], ["H", "2a", 0.3136, 0.5923, 0.7298], ["V", "2a", 0.3978, 0.1477, 0.7498], ["C", "2a", 0.08, 0.2568, 0.3122], ["C", "2a", 0.0938, 0.5, 0.8426], ["C", "2a", 0.1302, 0.4276, 0.3007], ["C", "2a", 0.1619, 0.1611, 0.1854], ["C", "2a", 0.1768, 0.5846, 0.7107], ["O", "2a", 0.1945, 0.1587, 0.7593], ["O", "2a", 0.2223, 0.8725, 0.4364], ["O", "2a", 0.2476, 0.828, 0.9686], ["O", "2a", 0.4429, 0.9435, 0.6515], ["O", "2a", 0.4822, 0.0472, 0.9378], ["O", "2a", 0.4713, 0.2412, 0.5548], ["O", "2a", 0.4856, 0.3419, 0.8452], ["Se", "2a", 0.4296, 0.921, 0.4546], ["Se", "2a", 0.4604, 0.8473, 0.9623]], "relaxed_in": "r²SCAN+rVV10", "starting_structure": "a measured one from the Crystallography Open Database"}, "ground_state": {"method": "r²SCAN+rVV10", "program": "dft", "energy_above_hull_meV_per_atom": 220, "band_gap_eV": 2.16, "magnetic_order": "ferromagnetic", "kind_of_order_is_decided_in_this_method": false}, "notes_on_the_results": {"notes": ["With 2% less and more volume (steps of 0.02 in ln V), and the shape and atoms relaxed, in the same magnetic order, the pressure changes by +0.48 and −0.42 GPa, which is a bulk modulus of 22.5 GPa. Each 1% of volume changes a by 0.55%, b by 0.22% and c by 0.23%, and the angles too.", "The r²SCAN+rVV10 gap changes by +9 meV when squeezed and by −9 meV when stretched, so dE/d ln V is −0.46 eV and dE/dP is 20.4 meV per GPa.", "The least direct gap changes by +11 meV when squeezed and by −12 meV when stretched, so its dE/d ln V is −0.58 eV and its dE/dP is 25.8 meV per GPa.", "The moments are too weak for a slope, at 0.042 μB per atom. From the squeezed cell to the stretched one, the integral of the spin density's size is 0.042, 0.042 and 0.042 μB per atom.", "Its elastic constants didn't settle whether the structure is mechanically stable, and these results are for it with its symmetry kept.", "A slope of under 1 eV in the volume is within the method's error, so even its sign is unsure.", "The remaining notes are on the crystal's structure and ground state.", "The magnetic order is undecided, since the lowest states are too close to rank with confidence."]}, "run_times": {"this_property": ["r²SCAN+rVV10 relaxation in a fixed cell, 7 runs (62 atoms, 72 k-points, spin-polarised): from 1.7 min (1 step) to 7.1 min (9 steps) on 16 vCPUs (AMD EPYC), summing to 31 min.", "r²SCAN+rVV10 single point with band energies, 3 runs (62 atoms, 72 k-points, bands at 45 k-points, spin-polarised): 1.9 to 2.2 min each on 16 vCPUs (AMD EPYC), summing to 6.1 min.", "Together these used 9.9 vCPU-hours."]}}